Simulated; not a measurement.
{"conductor": "PtAl2 (fluorite)", "grain_boundary": "asymmetric 48.2° boundary (5 -7 1)/(-1 -1 1) (Σ15)", "series": ["Asymmetric high-angle grain boundaries in PtAl2 (fluorite)", "The asymmetric 48.2° boundary (5 -7 1)/(-1 -1 1) (Σ15) in cubic conductors"], "method_of_the_energies": "Plane-wave PAW DFT in our DFT code, at 0 K, without vibrations or spin–orbit coupling. The periodic cell has 141 atoms, and two boundaries about 16 Å apart, which an inversion makes alike. r²SCAN relaxed its atoms (to 0.015 eV/Å, on a coarser mesh, and without the program's test for saddles) and its third vector. The energies are single points on a mesh of 28 k-points in the whole zone, in a single layer along the normal, with a Gaussian smearing of 0.15 eV extrapolated to none, and with the search for lower electronic states on. Those in PBEsol and RPBE are on r²SCAN's structures, scaled evenly to each method's own bulk volume. The plane waves fade out smoothly around 570 eV in r²SCAN, 450 eV in PBEsol and 450 eV in RPBE. The boundary's energy is the excess over the perfect crystal, on the same k-points in the plane, so that much of their error cancels.", "method_of_the_resistance": "Landauer transmission at zero bias between two semi-infinite perfect crystals, from plane-wave PAW DFT in our DFT code, in r²SCAN, PBEsol, LAK (the meta-GGA of Lebeda, Aschebrock and Kümmel) and PBEsol+SOC (with spin–orbit coupling), all on one structure. The junction's potential comes from a slab of 204 atoms, with about 15 Å or more of each crystal, k-points that span 38 Å or more, a Gaussian smearing of 0.1 eV and no search for lower electronic states. Each crystal's potential comes from a bulk run of its own. The plane waves fade out smoothly around 570 eV in r²SCAN, 330 eV in PBEsol, 570 eV in LAK and 330 eV in PBEsol+SOC. The conductance per area, G, is averaged over the electrons' energies at 300 K, with the atoms at rest, and is summed over 72 inequivalent k-points in r²SCAN, on a fixed mesh of 14×10. With G₁ and G₂ the perfect crystals' ballistic conductances, the specific resistance is 1/G − (1/G₁ + 1/G₂)/2, a formula that takes the arriving electrons' directions to be randomised. 1 fΩ m² is 10⁻¹⁵ Ω m². The junction is one boundary of the periodic cell, cut midway to the next on each side, and not relaxed again. The program's second, refined self-consistent run was left out.", "structure_found_by": "Learned potentials only proposed the structures. 4 independent searches, and one more from their best, made 30,845 trials on the learned NEP89 and PET-MAD-XS, many with annealing, that varied the grains' slide and the boundary's number of atoms, and exchanged unlike atoms, at the crystal's own composition. The learned PET-MAD ranked the best, and another learned potential annealed the lowest again. r²SCAN relaxed 19 candidates, and this is the lowest that ended soundly, as the relaxation's mesh ranked them. No larger repeat was tried, and the search kept the boundary to a layer about 10 Å thick.", "tests": "These tests began from our usual meshes, which have a single layer of k-points along the normal. We tested one randomly drawn high-angle boundary in each of nine conductors, in r²SCAN. Grains about 1.7 times as thick changed the energy by at most 3%. Outside MoSi2, they changed the resistance by 4% in Cu and by under 2% in the rest. In six, 18 Å of each crystal in place of 11, and a finer sum over k-points, each changed the resistance by under 1%. MoSi2's changed by 7% with a longer slab and by 2% with a finer sum. Searches twice as long, from other seeds, changed the energy by at most 1.9% for eight boundaries in elemental metals and eight in compounds, but two of their resistances by 5 and 9%. For one boundary each in CoAl, RhAl, IrAl, NiSi and NiSi2, 22 Å of each crystal in place of 15 changed the resistance by at most 0.4%, though a crystal's potential had strayed by up to 0.5 eV. On 15 ordered grain boundaries in 11 conductors, 25 Å of each crystal in the slab changed the resistance by at most 0.5%. As a second code, SIESTA with TBtrans repeated 21 of our smaller general boundaries and faults in PBEsol, on the same structures and by the same formula. Of those, 9 had guests, and all were drawn at random. Our DFT code's whole resistance differed from SIESTA's by a median 0.9%, and by at most 19%.", "lab_check": "We found no usable measurement of the resistance of a boundary or fault in such a compound. On elemental metals' clean boundaries this method missed its lab check, as in earlier studies, since real polycrystals resisted up to several times as much. These energies haven't been compared with measurements.", "geometry": {"chosen": "At random, from the boundaries with unlike planes on the two sides that fit a small periodic cell, are turned by over 15° and lie over 10° from a symmetric one, leaving out those near Σ3 to Σ11. It stands for a general boundary, but isn't a draw from a real film's.", "lower grain": {"plane": "(5 -7 1)", "along_x": "[-1 -1 -2]"}, "upper grain": {"plane": "(-1 -1 1)", "along_x": "[-1 -1 -2]"}, "disorientation_deg": 48.2, "that_smallest_equivalent_rotation's_axis_from_the_boundary's_normal_deg": 39, "sigma": 15, "largest_strain_of_either_grain_in_the_plane_percent": 0.0, "r²SCAN_lattice_constants_A": [5.906, 5.906, 5.906]}, "energy_J_m2": {"r²SCAN": 0.84, "PBEsol": 0.74, "RPBE": 0.73}, "resistance": {"r²SCAN": {"specific_resistance_fOhm_m2": 1.02, "conductance_per_fOhm_m2": 0.4739, "perfect_crystal's_ballistic_conductance_per_fOhm_m2": {"lower grain": 0.906, "upper grain": 0.926}, "percent_of_channels_reflected": {"lower grain": 47.7, "upper grain": 48.8}, "percent_that_must_reflect_for_want_of_a_channel_at_the_same_wavevector_of_this_cell": {"lower grain": 10.0, "upper grain": 12.0}, "change_in_the_resistance_on_every_other_k_point_percent": -0.4}, "PBEsol": {"specific_resistance_fOhm_m2": 0.987, "conductance_per_fOhm_m2": 0.4809, "perfect_crystal's_ballistic_conductance_per_fOhm_m2": {"lower grain": 0.904, "upper grain": 0.927}, "percent_of_channels_reflected": {"lower grain": 46.8, "upper grain": 48.1}, "percent_that_must_reflect_for_want_of_a_channel_at_the_same_wavevector_of_this_cell": {"lower grain": 10.0, "upper grain": 12.0}, "change_in_the_resistance_on_every_other_k_point_percent": -0.7}, "LAK": {"specific_resistance_fOhm_m2": 1.03, "conductance_per_fOhm_m2": 0.4706, "perfect_crystal's_ballistic_conductance_per_fOhm_m2": {"lower grain": 0.906, "upper grain": 0.925}, "percent_of_channels_reflected": {"lower grain": 48.0, "upper grain": 49.1}, "percent_that_must_reflect_for_want_of_a_channel_at_the_same_wavevector_of_this_cell": {"lower grain": 10.0, "upper grain": 12.0}, "change_in_the_resistance_on_every_other_k_point_percent": -0.2}, "PBEsol+SOC": {"specific_resistance_fOhm_m2": 1.1, "conductance_per_fOhm_m2": 0.4461, "perfect_crystal's_ballistic_conductance_per_fOhm_m2": {"lower grain": 0.863, "upper grain": 0.893}, "percent_of_channels_reflected": {"lower grain": 48.3, "upper grain": 50.1}, "percent_that_must_reflect_for_want_of_a_channel_at_the_same_wavevector_of_this_cell": {"lower grain": 10.0, "upper grain": 13.0}, "change_in_the_resistance_on_every_other_k_point_percent": -1.3}}, "its_range_across_methods_as_percent_of_their_mean": 11.1, "resistivity_that_one_such_boundary_across_a_line_every_10_nm_would_add_uOhm_cm": {"r²SCAN": 10.2, "PBEsol": 9.87, "LAK": 10.3, "PBEsol+SOC": 11.0}, "resistance_over_that_of_a_wall_that_scatters_every_electron_at_random": {"r²SCAN": 0.93, "PBEsol": 0.9, "LAK": 0.94, "PBEsol+SOC": 0.97}, "copper_by_the_same_methods": {"of": "the same boundary", "specific_resistance_fOhm_m2": {"r²SCAN": 0.229, "PBEsol": 0.229, "LAK": 0.236}, "this_one's_over_that": {"r²SCAN": 4.5, "PBEsol": 4.3, "LAK": 4.4}}, "another_form_of_this_boundary": {"about": "In r²SCAN, the next form, as the relaxation's mesh ranked them.", "energy_J_m2": 0.86, "specific_resistance_fOhm_m2": 1.38}, "the_boundary": {"about": "In r²SCAN, against the perfect crystal with as many atoms. An atom is disturbed if its dozen or so nearest neighbours lie, as a root mean square, over 0.26 Å from their places on either side, where one of the wrong element counts as missing.", "repeat's_area_A2": 75.5, "excess_volume_A3_per_A2": -0.12, "disturbed_atoms_per_nm2": 45.0, "thickness_of_their_layer_A": 6.8, "change_in_pairs_within_2.76_A_per_nm2": {"Al–Al": 14.6, "Al–Pt": -9.3, "Pt–Pt": 0.0}, "shortest_distances_A": {"Al–Al": {"here": 2.6, "in_the_bulk": 2.95}, "Al–Pt": {"here": 2.44, "in_the_bulk": 2.56}, "Pt–Pt": {"here": 2.94, "in_the_bulk": 4.18}}, "roomiest_hole's_distance_to_its_atoms_A": {"here": 2.56, "in_the_bulk": 2.56}}, "structure": {"repeat_in_the_plane_A": [[7.2328, 0.0, 0.0], [3.6164, 10.4396, 0.0]], "lower_crystal": {"fills_the_heights_below_A": 0.0, "vectors_A": [[-7.2328, 0.0, 0.0], [-3.6164, -10.4396, 0.0], [2.4109, -3.3407, 0.6819]], "atoms_A": [["Al", 11.452, 4.385, 0.17], ["Al", 6.63, 6.055, -0.17], ["Pt", 13.863, 3.549, 0.341]]}, "atoms_between_A": [["Al", 4.196, 4.375, 0.17], ["Pt", 6.61, 3.546, 0.319], ["Al", 1.776, 2.696, 0.517], ["Al", 6.612, 1.03, 0.86], ["Pt", 1.801, 0.205, 1.056], ["Al", 7.835, 9.824, 1.183], ["Al", 5.454, 8.145, 1.535], ["Pt", 7.88, 7.338, 1.698], ["Al", 3.036, 6.449, 1.891], ["Al", 7.863, 4.82, 2.148], ["Pt", 3.001, 3.917, 2.385], ["Al", 5.407, 3.101, 2.531], ["Al", 2.93, 1.422, 3.007], ["Pt", 5.369, 0.608, 3.072], ["Al", 4.171, 10.206, 3.254], ["Al", 9.057, 8.546, 3.643], ["Pt", 4.278, 7.692, 3.742], ["Al", 6.681, 6.975, 3.91], ["Al", 4.236, 5.172, 4.234], ["Pt", 6.664, 4.422, 4.319], ["Al", 1.804, 3.473, 4.591], ["Al", 6.536, 1.94, 4.923], ["Al", 4.172, 0.239, 5.278], ["Pt", 1.583, 0.899, 5.299], ["Al", 5.55, 8.819, 5.744], ["Al", 8.081, 5.73, 5.847], ["Pt", 8.003, 8.272, 5.958], ["Al", 3.153, 7.245, 5.967], ["Pt", 3.128, 4.79, 6.432], ["Al", 10.392, 9.927, 6.538], ["Al", 5.68, 4.084, 6.542], ["Al", 3.085, 2.297, 6.684], ["Pt", 5.46, 1.579, 7.229], ["Al", 0.731, 1.65, 8.071], ["Al", 7.89, 9.916, 8.135], ["Al", 4.285, 7.997, 8.341], ["Al", 7.902, 5.825, 8.458], ["Al", 4.157, 3.815, 8.635], ["Pt", 6.697, 7.931, 8.968], ["Pt", 6.629, 3.733, 8.981], ["Pt", 10.308, 10.094, 9.111], ["Pt", 3.057, 1.632, 9.13], ["Pt", 3.052, 5.937, 9.133], ["Al", 5.485, 10.007, 9.927], ["Al", 5.485, 5.891, 9.933], ["Al", 1.772, 3.718, 9.954], ["Al", 9.09, 8.005, 9.956], ["Al", 5.465, 1.658, 10.005], ["Al", 6.68, 7.935, 11.54], ["Al", 6.664, 3.771, 11.581], ["Al", 3.035, 5.871, 11.611], ["Al", 10.301, 10.019, 11.649], ["Al", 3.051, 1.664, 11.667], ["Pt", 5.469, 5.854, 12.476], ["Pt", 5.479, 9.994, 12.486], ["Pt", 1.836, 3.761, 12.49], ["Pt", 9.062, 7.956, 12.511], ["Pt", 5.477, 1.685, 12.513], ["Al", 7.87, 5.853, 13.318], ["Al", 4.257, 3.776, 13.336], ["Al", 4.249, 7.925, 13.337], ["Al", 0.664, 1.66, 13.35], ["Al", 7.878, 10.027, 13.366], ["Al", 5.455, 5.837, 15.042], ["Al", 5.463, 10.018, 15.048], ["Al", 1.851, 3.753, 15.051], ["Al", 9.082, 7.933, 15.059], ["Al", 5.468, 1.668, 15.06], ["Pt", 7.87, 5.839, 15.881], ["Pt", 4.256, 3.748, 15.898], ["Pt", 4.258, 7.927, 15.902], ["Pt", 0.642, 1.667, 15.906], ["Pt", 7.878, 10.015, 15.923]], "upper_crystal": {"fills_the_heights_above_A": 16.328, "vectors_A": [[-3.6164, -2.0879, 0.0], [3.6164, -2.0879, 0.0], [2.4109, 0.0, 3.4096]], "atoms_A": [["Al", -1.77, -2.513, 15.05], ["Al", -6.592, -2.513, 13.345], ["Pt", 0.641, -2.513, 15.902]]}}, "notes_on_the_results": {"doubts": ["In r²SCAN another form, within 0.01 J/m² of this one, resists 35% more."]}, "run_times": ["r²SCAN relaxation of the bulk, in our DFT code (3 atoms): 8 s on one H100.", "search for the boundary's low forms, on the learned potentials NEP89, PET-MAD-XS and PET-MAD, 5 runs: 5,443 to 5,483 s each on 32 vCPUs (AMD EPYC).", "anneals by molecular dynamics, and relaxations with a learned potential, and not DFT, 3 runs (132 to 141 atoms): 554 to 631 s each on one shared H100.", "r²SCAN relaxation of a form of the boundary, in our DFT code, 13 runs (132 to 144 atoms): 71 to 220 s each on 16 vCPUs (AMD EPYC, AMD EPYC 9755, Intel Xeon, Intel Xeon 6975P-C, Intel Xeon Platinum 8488C).", "r²SCAN single points of the grains' perfect crystals, in our DFT code (3 atoms): 11 s on 16 vCPUs (AMD EPYC).", "r²SCAN relaxation of a form of the boundary, in our DFT code, 6 runs (132 to 141 atoms): 14 to 37 s each on one H100.", "r²SCAN single point of the bicrystal, in our DFT code, 2 runs (132 to 141 atoms): 34 to 43 s each on one H100.", "r²SCAN single points of the grains' perfect crystals, in our DFT code (3 atoms): 12 s on one H100.", "PBEsol relaxation of the bulk, in our DFT code (3 atoms): 13 s on 16 vCPUs (Intel Xeon).", "PBEsol single point of the bicrystal, in our DFT code (141 atoms): 25 s on one H100.", "PBEsol single points of the grains' perfect crystals, in our DFT code (3 atoms): 14 s on one H100.", "RPBE relaxation of the bulk, in our DFT code (3 atoms): 11 s on 16 vCPUs (AMD EPYC).", "RPBE single point of the bicrystal, in our DFT code (141 atoms): 28 s on one H100.", "RPBE single points of the grains' perfect crystals, in our DFT code (3 atoms): 11 s on one H100.", "r²SCAN transmission in our DFT code, 2 runs (197 to 204 atoms): 101 to 107 s each on one H100.", "PBEsol transmission in our DFT code (204 atoms): 72 s on one H100.", "LAK transmission in our DFT code (204 atoms): 111 s on one H100.", "PBEsol+SOC transmission in our DFT code (204 atoms): 245 s on one H100."]}